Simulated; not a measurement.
{"formula": "C9H8BrN3O", "space_group": "P-1", "property": "electric field gradients and quadrupole couplings", "method": {"name": "r²SCAN+rVV10", "program": "dft", "known_error": "In our tests on 74 crystals, 83 quadrupole couplings of various elements lay typically 10% from the measured ones, and within 25% four times in five, though small ones can be far off."}, "notes": ["The gradients are for atoms at rest. Vzz is the tensor's principal value of largest size. A coupling is the size of eQVzz/h, for the isotope's tabulated quadrupole moment Q (Stone, IAEA, INDC(NDS)-0833, 2021). A site's number counts its element's sites in the structure's order.", "Our tests had no ²H, and no ¹⁴N in a molecule. Where water or a CH₃, NH₃ or NH₄ group turns, a measured coupling is an average, and can be far smaller.", "The remaining notes are on the crystal's structure and ground state.", "In a crystal of molecules, the gap in r²SCAN+rVV10 was typically 35 to 45% narrower than by G₀W₀ in our tests."], "caution": "Some of these results are doubtful; see the notes after them.", "values": {"sites": {"C1": {"Vzz_1e21_V_per_m2": 3.2, "asymmetry": 0.05}, "C2": {"Vzz_1e21_V_per_m2": 2.2, "asymmetry": 0.4}, "C3": {"Vzz_1e21_V_per_m2": 3.55, "asymmetry": 0.08}, "C4": {"Vzz_1e21_V_per_m2": 2.66, "asymmetry": 0.25}, "C5": {"Vzz_1e21_V_per_m2": 4.91, "asymmetry": 0.14}, "C6": {"Vzz_1e21_V_per_m2": 2.67, "asymmetry": 0.26}, "C7": {"Vzz_1e21_V_per_m2": 0.51, "asymmetry": 0.32}, "C8": {"Vzz_1e21_V_per_m2": -3.65, "asymmetry": 0.33}, "C9": {"Vzz_1e21_V_per_m2": 3.93, "asymmetry": 0.26}, "H1": {"Vzz_1e21_V_per_m2": 2.64, "asymmetry": 0.04, "isotope": "2H", "quadrupole_coupling_size_MHz": 0.183, "highest_NQR_line_MHz": 0.139}, "H2": {"Vzz_1e21_V_per_m2": 2.87, "asymmetry": 0.06, "isotope": "2H", "quadrupole_coupling_size_MHz": 0.198, "highest_NQR_line_MHz": 0.152}, "H3": {"Vzz_1e21_V_per_m2": 2.84, "asymmetry": 0.04, "isotope": "2H", "quadrupole_coupling_size_MHz": 0.196, "highest_NQR_line_MHz": 0.149}, "H4": {"Vzz_1e21_V_per_m2": 2.85, "asymmetry": 0.07, "isotope": "2H", "quadrupole_coupling_size_MHz": 0.197, "highest_NQR_line_MHz": 0.151}, "H5": {"Vzz_1e21_V_per_m2": 2.59, "asymmetry": 0.05, "isotope": "2H", "quadrupole_coupling_size_MHz": 0.179, "highest_NQR_line_MHz": 0.137}, "H6": {"Vzz_1e21_V_per_m2": 2.85, "asymmetry": 0.07, "isotope": "2H", "quadrupole_coupling_size_MHz": 0.197, "highest_NQR_line_MHz": 0.151}, "H7": {"Vzz_1e21_V_per_m2": 2.7, "asymmetry": 0.05, "isotope": "2H", "quadrupole_coupling_size_MHz": 0.187, "highest_NQR_line_MHz": 0.143}, "H8": {"Vzz_1e21_V_per_m2": 2.66, "asymmetry": 0.06, "isotope": "2H", "quadrupole_coupling_size_MHz": 0.184, "highest_NQR_line_MHz": 0.141}, "O": {"Vzz_1e21_V_per_m2": -18.1, "asymmetry": 0.27, "isotope": "17O", "quadrupole_coupling_size_MHz": 11.2, "highest_NQR_line_MHz": 3.32}, "N1": {"Vzz_1e21_V_per_m2": 9.67, "asymmetry": 0.42, "isotope": "14N", "quadrupole_coupling_size_MHz": 4.78, "highest_NQR_line_MHz": 4.09}, "N2": {"Vzz_1e21_V_per_m2": 4.75, "asymmetry": 0.52, "isotope": "14N", "quadrupole_coupling_size_MHz": 2.35, "highest_NQR_line_MHz": 2.07}, "N3": {"Vzz_1e21_V_per_m2": 1.42, "asymmetry": 0.96, "isotope": "14N", "quadrupole_coupling_size_MHz": 0.702, "highest_NQR_line_MHz": 0.695}, "Br": {"Vzz_1e21_V_per_m2": 73.9, "asymmetry": 0.11, "Vzz_axis": "towards a neighbouring C", "isotope": "79Br", "quadrupole_coupling_size_MHz": 551, "highest_NQR_line_MHz": 276}}}, "structure": {"cell": {"a": 3.827, "b": 8.692, "c": 13.866, "alpha": 94.4, "beta": 96.48, "gamma": 96.09}, "sites": [["C", "2i", 0.0172, 0.3413, 0.234], ["C", "2i", 0.0013, 0.8085, 0.735], ["C", "2i", 0.0937, 0.0702, 0.2048], ["C", "2i", 0.1193, 0.3692, 0.1434], ["C", "2i", 0.1311, 0.8452, 0.6418], ["C", "2i", 0.201, 0.0967, 0.1149], ["C", "2i", 0.1946, 0.7142, 0.5701], ["C", "2i", 0.2081, 0.2458, 0.0848], ["C", "2i", 0.3258, 0.7775, 0.4804], ["H", "2i", 0.0492, 0.3658, 0.4492], ["H", "2i", 0.055, 0.563, 0.7206], ["H", "2i", 0.0795, 0.9544, 0.2291], ["H", "2i", 0.1244, 0.4841, 0.1182], ["H", "2i", 0.1345, 0.8454, 0.4439], ["H", "2i", 0.2763, 0.0027, 0.0687], ["H", "2i", 0.3862, 0.6446, 0.6053], ["H", "2i", 0.4281, 0.145, 0.5007], ["O", "2i", 0.1871, 0.9801, 0.6227], ["N", "2i", 0.3835, 0.6442, 0.4129], ["N", "2i", 0.3863, 0.3112, 0.7342], ["N", "2i", 0.5032, 0.6765, 0.3379], ["Br", "2i", 0.3327, 0.2797, 0.9593]], "relaxed_in": "r²SCAN+rVV10", "starting_structure": "a measured one from the Crystallography Open Database"}, "ground_state": {"method": "r²SCAN+rVV10", "program": "dft", "energy_above_hull_meV_per_atom": 375, "magnetic_order": "none"}, "notes_on_the_results": {"notes": ["By Löwdin's projections, Br's p orbital along the axis of Vzz holds 1.19 electrons, and the two across it 1.93 each on average. These counts move charge from anions to cations, so they compare only between sites with like neighbours, and to about 0.03 electron. In our tests such counts followed large changes of a gradient, but not always those of about 10%.", "Where the asymmetry is near 1, Vzz's sign and axis say little.", "The remaining notes are on the crystal's structure and ground state.", "Its volume ends 5% smaller than in the measured structure from which it began. The calculation leaves out thermal and zero-point expansion."]}, "run_times": {"this_property": ["r²SCAN+rVV10 single point with electric field gradients (44 atoms, 96 k-points): 16 s on 16 vCPUs (AMD EPYC).", "r²SCAN+rVV10 single point (44 atoms, 96 k-points): 36 s on 16 vCPUs (Intel Xeon).", "Together these used 14 vCPU-minutes."]}}